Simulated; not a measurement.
{"formula": "V2ZnC", "space_group": "R3m", "property": "relaxed structure and formation energy", "method": {"name": "r²SCAN", "program": "dft", "known_error": "On alloys and other crystals with few anions or none in our tests, it missed measured formation enthalpies by 0.05 eV per atom and volumes by 1.5% on average. Its competing phases and elements may have used any of our builds. Put on one zero, their energies agreed within 0.13 meV per atom in nine of ten, but about one magnetic run in fifty ended in another state."}, "notes": ["A learned potential took the relaxation's first steps, and DFT finished it. No distortion of lower symmetry was looked for, except any that an order of spins or orbitals brings, so the crystal may be unstable against one.", "The hull is built from a list of measured and predicted phases of these elements, in the same method. Most of those were relaxed by a learned potential and then loosely by DFT, which in a few left the potential's cell as it was.", "In our tests the cohesive energies of 22 transition metals missed by 0.4 eV per atom on average, and a compound carries its elements' errors in proportion.", "The states at the Fermi level are averaged over about 0.1 eV.", "A label such as V1 counts that element's sites, in the structure's order.", "The formation energy is relative to bcc V, hcp Zn and graphite."], "structure": {"cell": {"a": 2.883, "c": 19.681}, "sites": [["V", "3a", 0, 0, 0], ["V", "3a", 0, 0, 0.2211], ["Zn", "3a", 0, 0, 0.4433], ["C", "3a", 0, 0, 0.6108]], "relaxed_in": "r²SCAN", "before_relaxation": {"source": "a calculated one from the Alexandria database", "space_group": "R3m", "cell": {"a": 2.91, "c": 19.809}, "sites": [["V", "3a", 0, 0, 0], ["V", "3a", 0, 0, 0.222], ["Zn", "3a", 0, 0, 0.4437], ["C", "3a", 0, 0, 0.6111]]}}, "values": {"formation_energy_eV_per_atom": -0.408, "energy_above_hull_meV_per_atom": 29, "cohesive_energy_eV_per_atom": 5.02, "band_gap_eV": 0.0, "states_at_fermi_level_per_eV_per_atom": 0.43, "unenhanced_sommerfeld_coefficient_mJ_per_K2_per_mol_of_atoms": 1.01, "density_g_per_cm3": 6.3, "volume_Å3_per_atom": 11.81, "magnetic_order": "none", "dimensions_of_bonding": 3, "is_polar": true, "nearest_neighbours_Å": {"V–C": 2.0, "V–Zn": 2.73}, "neighbours": {"V1": "3 C at 2.00 Å, 3 Zn at 2.73 Å and 9 V (3 at 2.77 and 6 at 2.88 Å)", "V2": "3 C at 2.00 Å, 3 Zn at 2.75 Å and 9 V (3 at 2.77 and 6 at 2.88 Å)", "Zn": "6 V (3 at 2.73 and 3 at 2.75 Å) and 6 Zn at 2.88 Å", "C": "6 V at 2.00 Å [CV₆ octahedron]"}, "lowest_mixture_of_other_formulas": [{"formula": "V2C", "space_group": "Pnma", "share_of_atoms": 0.438, "formation_energy_eV_per_atom": -0.572, "structure_is_by_analogy": true}, {"formula": "VZn3", "space_group": "Pm-3m", "share_of_atoms": 0.333, "formation_energy_eV_per_atom": -0.106, "structure_is_from": "the Materials Project"}, {"formula": "V6C5", "space_group": "P3_112", "share_of_atoms": 0.229, "formation_energy_eV_per_atom": -0.662, "structure_is_from": "the Materials Project"}], "energy_above_that_mixture_meV_per_atom": 29}, "notes_on_the_results": {"notes": ["Through its 3 C, each V shares edges with 3 V, and corners with 9 V (V–C–V 92 to 180°). That count leaves out Zn.", "Another structure of this formula, one from OQMD in space group P6_3/mmc, lies 23 meV per atom below the crystal. That structure has a formation energy of −0.431 eV per atom and 11.8 Å³ per atom, and is listed with 8 atoms in its primitive cell. On its own mesh of k-points, that structure's gap is zero in r²SCAN.", "The V₂C in the mixture lies 9 meV per atom below a measured form, which is in space group Pbcn (COD 1533881).", "No lower state came from starting with parallel or opposed spins."]}, "run_times": {"relaxation_and_ground_state": ["The learned potential PET-OMat, first guess at the structure, which DFT may not use (4 atoms): 8 s on 4 vCPUs (AMD EPYC).", "r²SCAN single point, 11 runs: from 6 s (4 atoms, 722 k-points, light settings) to 24 s (8 atoms, 392 k-points, spin-polarised, light settings) on 4 vCPUs (AMD EPYC), summing to 2.1 min.", "r²SCAN relaxation (4 atoms, 1,024 k-points, 6 steps): 15 s on 4 vCPUs (AMD EPYC).", "r²SCAN relaxation (4 atoms, 5,488 k-points, 3 steps): 17 s on 16 vCPUs (AMD EPYC).", "r²SCAN single point with band energies (4 atoms, 968 k-points, bands at 525 k-points): 20 s on 4 vCPUs (AMD EPYC).", "Together these used 16 vCPU-minutes."]}}